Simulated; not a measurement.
{"formula": "Ba2CuTeO6", "space_group": "P-1", "property": "the electronic and static permittivities, Born charges and optical vibrations at Γ", "method": {"name": "the dielectric response, starting from the crystal as relaxed in r²SCAN+D4", "program": "our DFT code", "run_in": "r²SCAN+D4, with HSE06's ε∞", "as_run": ["Our DFT code calculated the vibrations at Γ and the Born charges in r²SCAN+D4, from the forces and the Berry phases with atoms moved, for the relaxed crystal, in its magnetic order. Perturbation theory here doesn't take that functional with spin, so the electronic permittivity is HSE06's, on the same structure. In our tests HSE06's electronic permittivity was 5% below the measured one in MnO, and 7 to 25% below PBEsol+U's in four oxides."], "by_quantity": ["birefringence: HSE06, on the structure from r²SCAN+D4, of the electrons alone, at long wavelengths; in size", "electronic permittivity: HSE06, on the structure from r²SCAN+D4", "refractive index: HSE06, on the structure from r²SCAN+D4, of the electrons alone, at long wavelengths"], "in_general": "Perturbation theory gives the electronic permittivity and, except in most magnets, the Born charges. Where it can't take the ground state's functional, another stands in. Harmonic vibrations give the ions' part. Against measurements, r²SCAN's electronic permittivity was typically 5% off (HSE06's 2%), at worst 31% high or 66% low, and the top frequency 3%. Across 120 crystals, r²SCAN's static permittivity was typically 4% off below 20, and 21% above. Our DFT code gives the electrons' response and force constants. A repeat uses VASP. Our own scripts take slopes where runs give only forces or Berry phases, impose symmetry and sum rules, find the modes, and apply Gonze and Lee's formulas."}, "notes": ["Our DFT code calculated the vibrations at Γ and the Born charges in r²SCAN+D4, from the forces and the Berry phases with atoms moved, for the relaxed crystal, in its magnetic order. Perturbation theory here doesn't take that functional with spin, so the electronic permittivity is HSE06's, on the same structure. In our tests HSE06's electronic permittivity was 5% below the measured one in MnO, and 7 to 25% below PBEsol+U's in four oxides."], "structure": {"cell": {"a": 5.708, "b": 5.856, "c": 10.104, "alpha": 74.23, "beta": 88.76, "gamma": 61.02}, "sites": [["Ba", "2i", 0.1278, 0.7388, 0.3775], ["Ba", "2i", 0.2932, 0.4335, 0.8512], ["Cu", "2i", 0.3955, 0.1854, 0.215], ["Te", "1a", 0, 0, 0], ["Te", "1f", 0.5, 0, 0.5], ["O", "2i", 0.1559, 0.6372, 0.1251], ["O", "2i", 0.1624, 0.0954, 0.1273], ["O", "2i", 0.165, 0.2019, 0.3759], ["O", "2i", 0.3277, 0.8838, 0.91], ["O", "2i", 0.3713, 0.275, 0.5943], ["O", "2i", 0.3798, 0.7946, 0.6413]], "relaxed_in": "r²SCAN+D4", "starting_structure": "a calculated one from the Open Quantum Materials Database"}, "values": {"electronic_permittivity": "3.93 (in HSE06, on the structure from r²SCAN+D4)", "static_permittivity": 15.3, "refractive_index": "1.982 (in HSE06, on the structure from r²SCAN+D4)", "birefringence": "0.085 (in HSE06, on the structure from r²SCAN+D4)", "lowest_optical_vibration_at_Γ_in_cm⁻¹": "54 (in r²SCAN+D4)", "highest_vibration_at_Γ_without_the_longitudinal_shift_in_cm⁻¹": "703 (in r²SCAN+D4)", "highest_vibration_at_Γ_with_the_longitudinal_shift_in_cm⁻¹": 728}, "notes_on_the_results": {"notes": ["Electronic permittivity ε∞, with the ions held: principal values of 3.77, 3.90 and 4.11, with a mean of 3.93. Well below the gap and above the vibrations, the mean gives a refractive index of 1.982, and the birefringence is 0.085.", "Born charges in e, as means over directions, with their range over an element's sites: Ba +2.81 to +2.88, Cu +2.00, Te +4.63 to +5.50, O −2.26 to −2.00.", "Static permittivity, with the ions free and the cell held: principal values of 13.4, 15.7 and 17.0, with a mean of 15.3. Of the 11.4 that the ions add to the mean, 2.02 comes from the vibration at 116 cm⁻¹ (kinetic energy 44% Ba, 31% O and 23% Te), 1.21 from that at 132 cm⁻¹ (55% Ba, 16% Cu, 15% Te and 14% O) and 0.98 from that at 150 cm⁻¹ (45% Cu, 26% Te, 16% O and 13% Ba). The lowest vibration that adds 0.1 or more is at 60 cm⁻¹ (54% Ba, 26% Te and 18% O), and adds 0.13. The polar vibrations' mean frequency, weighted by what each adds and taken over inverse squares, is 139 cm⁻¹.", "Optical vibrations at Γ, without the longitudinal shift, run from 54 to 703 cm⁻¹, and number 57. The lowest one's kinetic energy is 52% O, 38% Ba and 11% Cu, and the highest one's 99% O. With the field that a long polar wave brings, the highest frequency in any direction is 728 cm⁻¹, and that vibration's kinetic energy is 88% O and 10% Te.", "For comparison, the crystal was relaxed again and calculated wholly in PBEsol, with a U of 7 eV on Cu, without dispersion forces. Its volume there is 0.2% smaller. That gives a mean electronic permittivity of 4.84 and a static one of 17.1, with the lowest vibration at 57 cm⁻¹."]}, "run_times": {"this_calculation": ["Our DFT code, r²SCAN+D4 finite-difference Γ-point phonons with their ground state (40 atoms, 48 k-points, spin-polarised): 3.4 h on 16 vCPUs (AMD EPYC).", "Our DFT code, r²SCAN+D4 single point with Berry-phase polarisation, 61 runs (40 atoms, 112 k-points, spin-polarised): 7.6 to 26 min each on 16 vCPUs, summing to 14 h.", "Our DFT code, HSE06 single point (40 atoms, 16 k-points, spin-polarised): 77 s on 16 vCPUs (AMD EPYC).", "Our DFT code, HSE06 DFPT permittivity and Born charges with their ground state (40 atoms, 16 k-points, spin-polarised): 62 min on 32 vCPUs (AMD EPYC).", "Our DFT code, PBEsol+U single point, 3 runs (40 atoms, spin-polarised): from 10 s (16 k-points) to 46 s (84 k-points) on 16 vCPUs (AMD EPYC), summing to 73 s.", "Our DFT code, PBEsol+U search for the lowest filling of the orbitals (40 atoms, 6 k-points, spin-polarised, light settings): 24 s on 4 vCPUs (AMD EPYC).", "Our DFT code, PBEsol+U relaxation (40 atoms, 16 k-points, spin-polarised, 6 steps): 18 s on 16 vCPUs (AMD EPYC).", "Our DFT code, PBEsol+U single point with band energies, 2 runs (40 atoms, 84 k-points, spin-polarised): 54 s (bands at 29 k-points) and 3.9 min (bands at 85 k-points) on 16 vCPUs (AMD EPYC).", "Our DFT code, PBEsol+U DFPT Γ-point phonons, permittivity and Born charges with their ground state (40 atoms, 36 k-points, 96-point k-mesh for the field's response in a reduced basis, spin-polarised): 2.2 h on 32 vCPUs (AMD EPYC).", "Together these used 378 vCPU-hours."]}}